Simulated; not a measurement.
{"formula": "C9H7AgN2", "space_group": "P2_1", "property": "point defect", "of": {"defect": "O on N's site", "site": ["N", "2a", 0.0244, 0.5118, 0.2871]}, "method": {"name": "r²SCAN+rVV10 supercell at one k-point, searched from several starting structures in PBEsol, corrected for its size, and set against HSE06's band edges", "program": "VASP 6.6.1, with our DFT code for the band edges and the permittivity, and pydefect 0.10.1 for the correction"}, "notes": ["The remaining notes are on the crystal's structure and ground state.", "The gap in r²SCAN+rVV10 is typically 20 to 30% too narrow, by our tests."], "caution": "Some of these results are doubtful; see the notes after them.", "structure": {"cell": {"a": 9.782, "b": 6.649, "c": 12.36, "beta": 102.23}, "sites": [["Ag", "2a", 0.0096, -0.0092, 0.3781], ["Ag", "2a", 0.0511, 0.0185, 0.8836], ["C", "2a", 0.013, 0.0152, 0.1258], ["C", "2a", 0.0429, 0.0083, 0.6285], ["C", "2a", 0.1378, 0.543, 0.9105], ["C", "2a", 0.1615, 0.4717, 0.3329], ["C", "2a", 0.1748, 0.4457, 0.445], ["C", "2a", 0.1925, 0.0442, 0.6396], ["C", "2a", 0.2141, 0.6477, 0.8444], ["C", "2a", 0.2097, 0.4721, 0.0135], ["C", "2a", 0.2205, 0.9902, 0.2301], ["C", "2a", 0.2327, 0.9841, 0.1214], ["C", "2a", 0.2621, 0.1852, 0.7159], ["C", "2a", 0.2685, 0.942, 0.5725], ["C", "2a", 0.3563, 0.6834, 0.8811], ["C", "2a", 0.3511, 0.5107, 0.0507], ["C", "2a", 0.4024, 0.2287, 0.7219], ["C", "2a", 0.409, 0.9852, 0.5789], ["C", "2a", 0.4255, 0.6172, 0.9852], ["C", "2a", 0.476, 0.1305, 0.6526], ["N", "2a", 0.0244, 0.5118, 0.2871], ["N", "2a", 0.0454, 0.4695, 0.4689], ["N", "2a", 0.082, 0.01, 0.2323], ["N", "2a", 0.1019, 0.0004, 0.056], ["H", "2a", 0.1612, 0.7026, 0.7637], ["H", "2a", 0.155, 0.3825, 0.0642], ["H", "2a", 0.2049, 0.2647, 0.7689], ["H", "2a", 0.2177, 0.8254, 0.5166], ["H", "2a", 0.2384, 0.4582, 0.2825], ["H", "2a", 0.2657, 0.4117, 0.5086], ["H", "2a", 0.3, 0.9835, 0.3053], ["H", "2a", 0.3243, 0.9696, 0.0865], ["H", "2a", 0.4117, 0.7657, 0.8279], ["H", "2a", 0.4036, 0.4568, 0.1315], ["H", "2a", 0.4538, 0.3408, 0.7803], ["H", "2a", 0.4148, 0.6656, 0.343], ["H", "2a", 0.4667, 0.904, 0.5267], ["H", "2a", 0.4642, 0.1489, -0.0152]], "relaxed_in": "r²SCAN+rVV10", "starting_structure": "a measured one from the Crystallography Open Database"}, "values": {"host_band_gap_eV": 3.77, "stable_charges": [1, 0, -1], "transition_levels": [{"charges": "+1/0", "above_valence_band_eV": 1.99, "below_conduction_band_eV": 1.79}, {"charges": "0/-1", "above_valence_band_eV": 3.38, "below_conduction_band_eV": 0.39}], "formation_energy_with_fermi_level_at_valence_band_top_eV": {"+1": 0.78, "0": 2.77, "-1": 6.15}, "formation_energy_with_fermi_level_in_mid_gap_eV": 2.67, "growth_for_these_energies": {"chemical_potentials_from_elements_at_0_K_eV": {"O": -2.62, "N": -0.49}, "in_equilibrium_with": ["the phases into which the crystal would decompose, in its place", "elemental C", "solid CH₄ from the Materials Project", "solid NH₃ from the Materials Project", "solid NH₃·H₂O"]}, "unpaired_electrons": {"+1": 0, "0": 1, "-1": 0}, "capture_of_a_carrier": {"charge_before": 0, "captures": "hole", "zero_phonon_line_eV": 1.99, "relaxation_energy_eV": 0.34, "mean_phonon_energy_meV": null, "huang_rhys_factor": null, "classical_barrier_to_nonradiative_capture_eV": null, "emission_peak_if_radiative_eV": 1.65, "emission_width_at_300_K_eV": null}}, "ground_state": {"method": "r²SCAN+rVV10", "program": "our DFT code", "energy_above_hull_meV_per_atom": 214, "magnetic_order": "none"}, "notes_on_the_results": {"notes": ["Charges from +1 to −1 were calculated, in a supercell of 152 atoms whose images lie 11.8 Å apart. There, at one mean-value k-point, away from Γ, VASP relaxed a range of defect structures with PBEsol, and then, with r²SCAN+rVV10, the best at each charge that the defect held. A relaxation stops, often at its first step in the second functional, once it is predicted to gain under 4 meV more in the first or 8 meV in the second, and that gain is counted. One that runs out of steps may have up to 50 meV left. The size correction (after Kumagai and Oba) uses a static permittivity of 3.1 to 3.8 by axis. Of three sites it is on the one that is lowest at a charge of +1, by 0.14 and 0.20 eV in PBEsol. Its other charges were started only there, and on another site its levels may differ. Of the four sites that N has, only three were calculated.", "Aligned by the mean electrostatic potential, HSE06's valence-band top lies 0.34 eV below r²SCAN+rVV10's, and its conduction-band bottom 0.35 eV above r²SCAN+rVV10's, whose gap is 3.09 eV with the supercell's settings. Unless it is said below, a deep level stays put while those edges move, so its depth changes by that edge's shift.", "At a charge of +1, it has 2 C at 1.37 Å, where N had 2 C at 1.36 Å, and one Ag atom has moved 1.2 Å away from the defect's site. At a charge of 0, with one unpaired electron and 77% of the atoms' spin on five C, one N, one Ag and one O, it has 2 C at 1.38 Å, where N had 2 C at 1.36 Å, and lies 0.4 Å off the site, and one Ag atom has moved 1.2 Å off its site. At a charge of −1, it has 2 C at 1.39 Å, where N had 2 C at 1.36 Å, and lies 0.5 Å off the site, and one Ag atom has moved 1.2 Å off its site.", "By these energies the crystal can't form from H₂ and N₂ at 1000 K and 1 bar (−0.71 eV for H and −1.03 eV for N), so, of the growths that its competing phases allow, the one that needs the least of those gases is taken, whether or not it is the best. These energies put the crystal 214 meV per atom above its competing phases of other formulas, so it is taken as level with them, which narrows the chemical potentials' range or fixes them.", "At a charge of 0 the defect can capture a hole from the valence-band top, which frees 1.99 eV. The atoms then move, and give 0.34 eV to phonons, so the emission peaks at 1.65 eV. Of that relaxation, 0.05 eV is the correction for the cell's size, mostly for the ions' polarisation beyond it. The motion and its forces are only those within the cell. By the forces that set off that motion, the phonons' mean energy is 120 meV. That makes the band 0.48 eV wide at half its height in the cold, and 0.48 eV at 300 K. The classical barrier to capture and the Huang–Rhys factor are too sensitive to the small forces that were left on the initial structure to be given. The atoms can also come to rest in another structure, as the check of that charge shows. Any error in HSE06's gap passes into these energies. One pair of parabolas doesn't describe a move with two such ends, so the phonons' energy, the Huang–Rhys factor, the width and the barrier can't be trusted. In our tests in GaN, this method's emission peaks were 0.15 to 0.9 eV too low.", "At a charge of −1 at least one starting structure didn't settle, or rearranged the whole cell, and is left out. As a check on the capture, its final charge was relaxed in r²SCAN+rVV10 from the initial charge's structure. It ended in another structure, 0.02 eV below the state that is counted, or 0.01 eV below it with the size correction. The values leave that gain out.", "No growth is in equilibrium with so unstable a crystal. Its own atoms' chemical potentials are on average 0.21 eV higher than those that are used, and one element's may be many times that, which would shift the formation energies, but not the levels.", "Only the nearest neighbours are listed, so longer bonds may be left out. HSE06 often makes so wide a gap too narrow, by a few tenths of an eV or, in the widest, by over 2 eV, so levels may lie further from one edge or both than is given, and one just inside the true gap may be missed. The edges' error also passes into the formation energies of charged states, and of those with a shallow or localised carrier.", "The remaining notes are on the crystal's structure and ground state.", "Its volume ends 9% smaller than in the measured structure from which it began. The calculation leaves out thermal and zero-point expansion."], "on_the_method": {"known_error": "Twenty donors' levels were 0.15 eV from measured ones on average, but the seven deeper than 0.1 eV were 0.4 off and the worst 1.4; formation energies were 0.5 eV off for Schottky and Frenkel pairs, nearly all in halides, and a like calculation of neutral oxygen vacancies was 0.8 eV off."}}, "run_times": {"this_property": ["Our DFT code, r²SCAN single point, 2 runs (76 atoms): 14 s (18 k-points) and 25 s (48 k-points) on 16 vCPUs (AMD EPYC).", "Our DFT code, r²SCAN single point with band energies, 4 runs (76 atoms): from 16 s (30 k-points, bands at 4 k-points) to 39 s (18 k-points, bands at 38 k-points) on 16 vCPUs (AMD EPYC), summing to 1.9 min.", "Our DFT code, HSE06 single point with band energies (76 atoms, 8 k-points, bands at 2 k-points): 4.2 min on 32 vCPUs (AMD EPYC).", "Our DFT code, r²SCAN DFPT Γ-point phonons, permittivity and Born charges with their ground state (76 atoms, 18 k-points, further k-points of its own for the field's response): 7.0 min on 16 vCPUs (AMD EPYC).", "pydefect, finite-size charge corrections, 17 runs: 2 to 3 s each on 4 vCPUs, summing to 44 s.", "Its runs, timed or not, include those on the perfect crystal, and any on an element, but not those behind its hull of competing phases."]}}